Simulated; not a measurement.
{"formula": "KAgUS3", "space_group": "Cmcm", "property": "effective masses", "method": {"name": "r²SCAN+rVV10 without spin–orbit coupling or phonons, as the bare bands' conductivity masses, averaged over each edge's carriers at 300 K", "program": "The DFT code and BoltzTraP2 26.3.1", "known_error": "We have no test on magnets or on bands as narrow as its holes', whose masses depend strongly on the functional, and whose real carriers often hop as small polarons."}, "notes": ["A carrier's mass is the harmonic mean over directions.", "The distance to the next band is the least at one k-point, among the states within 0.1 eV of the edge.", "A density-of-states mass is that of one band with both spins which would hold as many carriers.", "The moments are held in their order, which a real crystal may have lost at 300 K. Another order, even of nearly the same energy, can halve or double a heavy mass.", "Values are capped at 50 mₑ. A heavier mass is only rough, and the interpolation's noise can make it far too light.", "In reality an actinide's 5f bands are much changed by spin–orbit coupling and by correlation, which are left out, so the figures for any edge that is made of them are only a rough guide.", "Coordinates of k are in the reciprocal axes of the conventional cell.", "The remaining notes are on the crystal's structure and ground state.", "A partly filled 5f shell has several states in r²SCAN, and a calculation can end in one that is up to 0.1 eV per atom above the lowest, with another gap and another ranking of the magnetic orders.", "The ground state's moments on uranium are the spins alone, without the orbital moments that spin–orbit coupling brings. The real moments on uranium, and their order, may be quite different, or they may vanish.", "r²SCAN puts the filled 5f levels of uranium too high and the empty ones too low, so the real gap may be much wider than r²SCAN's.", "With spin–orbit coupling a gap in r²SCAN+rVV10 is usually too narrow, so it needn't be nearer the real one than the gap without.", "r²SCAN+rVV10 can choose the wrong magnetic order, or give one to a crystal that really has none."], "caution": "Some of these results are doubtful; see the notes after them.", "values": {"electron_mass_mₑ": 2.8, "electron_masses_by_direction_mₑ": {"along c": 1.2, "along a": 4.4, "along b": "over 50"}, "electron_density_of_states_mass_mₑ": 4.0, "effective_density_of_conduction_states_at_300_K_per_cm3": 2e+20, "conduction_bottom_at": "zone-boundary point k = (0.5, 0.5, 0)", "distance_to_the_next_conduction_band_of_its_spin_eV": 0.19, "distance_to_the_conduction_bottom_of_the_other_spin_eV": 1.16, "hole_mass_mₑ": 5.6, "hole_masses_by_direction_mₑ": {"along c": 3.2, "along a": 4.5, "along b": "over 50"}, "hole_density_of_states_mass_mₑ": 4.1, "effective_density_of_valence_states_at_300_K_per_cm3": 2.1e+20, "valence_top_at": "zone-boundary point k = (0, 1, 0)", "distance_to_the_next_valence_band_of_its_spin_eV": 0.01, "distance_to_the_valence_top_of_the_other_spin_eV": 1.09}, "structure": {"cell": {"a": 4.076, "b": 13.784, "c": 10.495}, "sites": [["K", "4c", 0, 0.2591, 0.25], ["Ag", "4c", 0, 0.5466, 0.25], ["U", "4a", 0, 0, 0], ["S", "4c", 0, 0.9364, 0.25], ["S", "8f", 0, 0.3701, 0.5423]], "relaxed_in": "r²SCAN+rVV10", "starting_structure": "a calculated one from the Open Quantum Materials Database"}, "ground_state": {"method": "r²SCAN+rVV10", "program": "dft", "energy_above_hull_meV_per_atom": 0, "magnetic_order": "ferromagnetic", "kind_of_order_is_decided_in_this_method": false}, "notes_on_the_results": {"notes": ["Electrons, whose edge lies at the zone-boundary point k = (0.5, 0.5, 0): 1.16 mₑ along c, 4.44 along a and 290 along b, with a harmonic mean of 2.75. Their density-of-states mass, that of one band with both spins which would hold as many carriers as all their valleys do, is 4.04 mₑ. At the edge's own wavevector, the next band of its spin lies 0.31 eV higher. Among the states within 0.1 eV of the edge, that vertical distance falls to about 0.19 eV. The other spin's edge lies about 1.16 eV higher.", "Holes, whose edge lies at the zone-boundary point k = (0, 1, 0): 3.21 mₑ along c, 4.46 along a and 330 along b, with a harmonic mean of 5.57. Their density-of-states mass, that of one band with both spins which would hold as many carriers as all their valleys do, is 4.14 mₑ. At the edge's own wavevector, the next band of its spin lies 0.18 eV lower. Among the states within 0.1 eV of the edge, that vertical distance falls to about 0.01 eV. The other spin's edge lies about 1.09 eV lower.", "HSE06 puts the valence top at Γ, so the holes' masses may differ from these.", "The gap of these bands, 0.37 eV, is well under HSE06's, 2.22, so their edges may be other states than the real ones, or have other shapes.", "The remaining notes are on the crystal's structure and ground state.", "The magnetic order is undecided, since the lowest states are too close to rank with confidence."]}, "run_times": {"this_property": ["r²SCAN+rVV10 single point with band energies, 6 runs (12 atoms, 144 k-points, spin-polarised): from 13 s (bands at 42 k-points) to 57 s (bands at 320 k-points) on 16 vCPUs, summing to 3.1 min.", "BoltzTraP2, band interpolation and Boltzmann transport (12 atoms, 8 bands, 488 irreducible k-points): 6 s on 4 vCPUs (AMD EPYC).", "Together these used 49 vCPU-minutes."]}}